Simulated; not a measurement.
{"step": "Al(EtCp)Cl2* → Al(EtCp)Cl* + Cl*", "abbreviations": {"EtCp": "ethylcyclopentadienyl, C7H9"}, "face": "NiAl(110)", "about": "Part of a network of reactions for the thermal atomic layer deposition of NiAl on itself. The slab was cut from the crystal at rev-vdW-DF2's lattice (a = 2.881 Å), and is 6.2 Å thick, with its lowest 50% of atoms held and Al and Ni outermost. In rev-vdW-DF2 it had the lowest surface energy of 8 endings of 5 low-index faces that aren't polar, each in its smallest cell, at chemical potentials midway between those of the film's equilibria with its two neighbouring solids. In rev-vdW-DF2's tests of this slab with Cl, CO and an adatom, a finer k-mesh than the energies' moved an energy of adsorption by up to 0.02 eV (1.2%), a wider cell (where the site was the same) by 0.01 eV (1.1%), and more held layers by 0.04 eV (2.9%), where the percentages are of those energies' mean size.", "method": "Plane-wave PAW DFT in our DFT code. rev-vdW-DF2 made the structures and vibrations, from starts that learned potentials proposed, and r²SCAN+rVV10, optB88-vdW and RPBE are single points on those structures. optB88-vdW is close kin to rev-vdW-DF2, so their agreement shows little, and RPBE has no dispersion, so it binds large fragments too weakly. A star marks what is adsorbed. Each fragment is alone in its cell on a clean face, where a film that grows is crowded and rough. Energies are electronic, with no zero-point energy unless they say so. The slab is Al56Ni56, with its lowest 56 atoms held, in a cell of 1.64 nm² by 25 Å, with a dipole correction. Its k-mesh is 2×2 shifted for structures and 3×3 for energies, which are extrapolated from a Gaussian smearing of 0.2 eV. Each energy had a search for lower electronic states. rev-vdW-DF2's also tested for a magnet, and the other methods have spin only where it found one. Wavenumbers are with the slab held still, so by the reduced mass the stretch of a bond to one of its atoms is too low, by up to about half where that atom is much the lighter. Reactants and products are each at their lowest found, and apart, from runs that aren't among those timed here. Free molecules and solids were relaxed in rev-vdW-DF2 too, in cells and meshes of their own, and each method has one cutoff for them and the slab. Atoms count as bonded within 1.22 times the sum of their covalent radii plus 0.1 Å, and hollows of different stacking aren't told apart.", "search": "The learned potential PET-MAD began 18 scans and 40 guesses with the bonds half made, and refined the lowest, which it also tried at 24 other places. Another learned potential climbed from 32 copies of the lowest tops. DFT tried 4 of the lowest paths, and a lower one may exist. Moves between sites and conformers are taken to be faster than the step. One calculator jumped between all these structures, which is the likely cause of any warning on its trajectory's energy.", "known_errors": ["Against 15 barriers of small molecules on Ru, Rh, Ir and NiAl, derived from measurements (three are those of functionals that match molecular beams, one of them RPBE), the mean absolute error was 0.41 eV (46% of the mean size) in rev-vdW-DF2, 0.50 (55%) in r²SCAN+rVV10, 0.35 (39%) in optB88-vdW and 0.16 (18%) in RPBE. On average rev-vdW-DF2 put the 7 from the gas 0.56 eV (77%) too low, the 5 splittings on the surface 0.29 eV (31%) too low and the 3 recombinations 0.28 eV (22%) too high. In rev-vdW-DF2, 29 differences between them of over 0.2 eV (0.87 on average) were 58% off, and 86% had the right sign. So rev-vdW-DF2 missed our pass mark (0.2 eV and 25%, with differences under 50% off and 85% right in sign). RPBE met it. Trends between faces are barely tested. No measured case had a halogen, a precursor or a large ligand, or was on Mo or a silicide.", "In all 26 whole reactions that were checked against tabulated enthalpies (of metal halides, carbonyls and RuO₄), all four methods put the way from the gaseous precursor to the film too far uphill, by a mean 1.6 to 1.9 eV a molecule (47% to 57% of the mean size). Their spread doesn't show this error, and how it's shared among the steps is unknown.", "A random 162 steps were searched again on PET-MAD alone, about three times as hard and from another seed. In rev-vdW-DF2 its top was over 0.1 eV lower (about 14% of a typical barrier) in 24, and that much higher in 11. Only 10 of the lower ones were converged saddles that lead to the products, and those were at most 0.5 eV lower.", "As a test of the program alone, VASP made r²SCAN+rVV10 single points on the same structures for 1099 steps of smaller fragments without spin. Its barriers differed from our DFT code's by a mean 0.004 eV (0.6% of their mean size), and by at most 0.03."], "outcome": "The top is a saddle that was converged on DFT's forces, with a negative curvature along its mode. DFT relaxations from its two sides gave the structures before and after it. Those could stop at 0.05 eV/Å, so either may be a shelf and no true minimum.", "top_above_the_reactants_eV": {"rev-vdW-DF2": 0.23, "r²SCAN+rVV10": 0.21, "optB88-vdW": 0.25, "RPBE": 0.22, "range": "0.04 eV, 18% of their mean size (0.04 eV without RPBE)"}, "top_above_the_free_molecule_eV": {"rev-vdW-DF2": -1.5, "r²SCAN+rVV10": -1.55, "optB88-vdW": -1.61, "RPBE": 0.03, "range": "1.64 eV, 140% of their mean size (0.11 eV without RPBE)", "signs": "too near zero to tell"}, "reaction_energy_eV": {"rev-vdW-DF2": 0.18, "r²SCAN+rVV10": 0.06, "optB88-vdW": 0.27, "RPBE": 0.2, "range": "0.21 eV, 118% of their mean size (0.21 eV without RPBE)", "signs": "agree"}, "rates": {"about": "By transition-state theory, at kT/h over the highest in free energy of the top and the two sides, with no tunnelling, diffusion or count of equivalent paths. Where two fragments meet, a constant is per site, and is to be multiplied by both coverages. The adsorbate's atoms vibrate harmonically on a rigid slab, with imaginary modes and those under 50 cm⁻¹ raised to that, which understates the entropy of what is loosely bound.", "°C": [200, 300, 400], "forward": {"rev-vdW-DF2_zero_point_change_to_the_top_eV": -0.01, "rev-vdW-DF2_prefactor_over_the_top_at_300_°C_per_s": "5.3e+12", "log10_rate_constant_per_s": {"rev-vdW-DF2": [10.4, 10.8, 11.1], "r²SCAN+rVV10": [10.6, 11.0, 11.3], "optB88-vdW": [10.2, 10.7, 11.0], "RPBE": [10.5, 10.9, 11.2], "range": [0.4, 0.3, 0.3], "range_without_RPBE": [0.4, 0.3, 0.3]}}, "backward": {"rev-vdW-DF2_zero_point_change_to_the_top_eV": 0.0, "rev-vdW-DF2_prefactor_over_the_top_at_300_°C_per_s": "2.3e+12", "log10_rate_constant_per_s": {"rev-vdW-DF2": [11.9, 11.9, 12.0], "r²SCAN+rVV10": [10.7, 11.0, 11.2], "optB88-vdW": [12.6, 12.6, 12.5], "RPBE": [12.2, 12.2, 12.2], "range": [1.9, 1.6, 1.3], "range_without_RPBE": [1.9, 1.6, 1.3]}}, "from_the_gas": {"about": "Of an ideal gas that is trapped at every collision, and then either leaves or takes this step, on 15 sites a nm².", "collisions_per_site_and_s_at_10_Pa": [5800.0, 5300.0, 4900.0], "log10_chance_per_collision": {"rev-vdW-DF2": [0.0, 0.0, 0.0], "r²SCAN+rVV10": [0.0, 0.0, 0.0], "optB88-vdW": [0.0, 0.0, 0.0], "RPBE": [-5.5, -5.3, -5.1], "range": [5.5, 5.3, 5.1], "range_without_RPBE": [0.0, 0.0, 0.0]}}}, "in_rev-vdW-DF2": {"apart": {"Al(EtCp)Cl2*": "Al to 2 Al and 1 Ni; Cl to 1 Al (×2)", "Al(EtCp)Cl*": "Al to 2 Al and 2 Ni; Cl to 1 Al", "Cl*": "Cl to 1 Al and 2 Ni"}, "along_the_path": {"before": {"eV_against_the_top_on_the_structures_mesh": -0.22, "parting_Al1–Cl19_Å": 2.31, "bonded": "Al to 2 Al and 1 Ni; Cl to 1 Al (×2)"}, "top": {"eV_against_the_top_on_the_structures_mesh": 0.0, "parting_Al1–Cl19_Å": 3.31, "bonded": "Al to 2 Al and 1 Ni; Cl to 1 Al (×2)"}, "after": {"eV_against_the_top_on_the_structures_mesh": -0.05, "parting_Al1–Cl19_Å": 4.04, "bonded": "Al to 2 Al and 1 Ni; Cl to 1 Al; Cl to 1 Al and 1 Ni"}}, "at_the_top": {"bonds_to_the_slab_Å": {"Al1–Ni(s)": [2.28], "Al1–Al(s)": [3.04, 3.13], "Cl18–Al(s)": [2.52], "Cl19–Al(s)": [2.24]}, "own_bonds_Å": {"C2–C6": 1.53, "C6–C9": 1.5, "Al1–C10": 2.1, "C9–C10": 1.43, "Al1–C12": 2.18, "C10–C12": 1.47, "C12–C14": 1.41, "C9–C16": 1.41, "C14–C16": 1.41, "Al1–Cl18": 2.28}, "bader_charge_e": -0.43, "bader_charges_e": {"Al1": 1.92, "C2": 0.03, "C6": 0.05, "C9": -0.05, "C10": -0.41, "C12": -0.34, "C14": -0.07, "C16": -0.11, "Cl18": -0.85, "Cl19": -0.79}, "work_function_eV": {"clean": 4.87, "with_it": 4.64}, "d_band_centre_of_the_bonded_atoms_when_clean_eV": -1.54, "largest_move_of_a_slab_atom_Å": 0.12, "wavenumbers_cm-1": "28i 22 42 51 59 73 84 101 108 124 135 146 204 208 235 252 311 343 411 477 575 597 648 738 755 772 800 830 872 900 975 986 1033 1051 1054 1060 1172 1218 1246 1300 1342 1352 1365 1403 1418 1440 1449 1471 2821 2928 2960 2993 3012 3108 3115 3121 3132", "structure_Å": "Al1 0.00 0.00 2.05; C2 -4.72 -0.91 3.71; H3 -5.33 -1.83 3.69; H4 -4.87 -0.42 4.68; H5 -5.11 -0.24 2.93; C6 -3.24 -1.25 3.48; H7 -3.14 -1.77 2.50; H8 -2.89 -1.98 4.22; C9 -2.34 -0.06 3.49; C10 -0.97 -0.06 3.91; H11 -0.50 -0.86 4.48; C12 -0.45 1.30 3.74; H13 0.50 1.67 4.13; C14 -1.51 2.08 3.21; H15 -1.44 3.13 2.95; C16 -2.65 1.25 3.06; H17 -3.61 1.59 2.69; Cl18 2.09 -0.73 2.59; Cl19 -0.41 -3.28 2.26; Al(s) 2.07 -1.04 0.09; Al(s) -0.33 2.32 -0.02; Ni(s) -0.35 -0.16 -0.19; Al(s) -0.35 -2.66 0.11"}}, "notes": ["Whatever has over nine atoms other than H is in a wider cell than the rest. Each energy is taken against its own cell's clean slab.", "No barrier was sought between the gas and its adsorbed state."], "run_times": ["a search for a fragment's poses with the learned potential PET-MAD (131 atoms): 1,099 s on 16 vCPUs (AMD EPYC).", "a search for a step's saddles with the learned potential PET-MAD (131 atoms): 1,118 s on 16 vCPUs (AMD EPYC).", "rev-vdW-DF2 search for a saddle and its ends in our DFT code, with the learned potential PET-MAD choosing the steps, 2 runs (131 atoms): 833 to 1,173 s each on 16 vCPUs (AMD EPYC).", "rev-vdW-DF2 relaxation of a slab in our DFT code (112 atoms): 39 s on 16 vCPUs (AMD EPYC).", "rev-vdW-DF2 single point on a slab in our DFT code, with a search for lower electronic states, 3 runs (112 to 131 atoms): 30 to 435 s each on 16 vCPUs (AMD EPYC).", "r²SCAN+rVV10 single point on a slab in our DFT code, with a search for lower electronic states, 2 runs (112 to 131 atoms): 181 to 243 s each on 16 vCPUs (AMD EPYC).", "optB88-vdW single point on a slab in our DFT code, with a search for lower electronic states, 2 runs (112 to 131 atoms): 49 to 136 s each on 16 vCPUs (AMD EPYC).", "RPBE single point on a slab in our DFT code, with a search for lower electronic states, 2 runs (112 to 131 atoms): 39 to 64 s each on 16 vCPUs (AMD EPYC).", "searches for saddles and their ends with a learned potential, and not DFT (131 atoms): 34 s on one shared H100.", "rev-vdW-DF2 force constants of an adsorbate by finite differences in our DFT code, 4 runs (131 atoms): 580 to 1,783 s each on 16 vCPUs (AMD EPYC, Intel Xeon)."]}